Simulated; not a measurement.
{"formula": "Sr3GeO5", "space_group": "I4cm", "property": "point defect", "of": {"defect": "O vacancy", "site": ["O", "4a", 0, 0, 0.2303]}, "method": {"name": "r²SCAN supercell at one k-point, searched from several starting structures in PBEsol, corrected for its size, and set against HSE06's band edges", "program": "VASP 6.6.1, with our DFT code for the band edges and the permittivity, and pydefect 0.10.1 for the correction", "known_error": "Seven anion vacancies' levels were 0.6 eV from measured ones on average; formation energies were 0.5 eV off for Schottky and Frenkel pairs, nearly all in halides, and a like calculation of neutral oxygen vacancies was 0.8 eV off."}, "notes": ["The remaining notes are on the crystal's structure and ground state.", "The gap in r²SCAN is typically 20 to 30% too narrow, by our tests."], "caution": "Some of these results are doubtful; see the notes after them.", "values": {"stable_charges": null, "transition_levels": null, "formation_energy_with_fermi_level_at_valence_band_top_eV": null, "formation_energy_with_fermi_level_in_mid_gap_eV": null}, "structure": {"cell": {"a": 6.878, "c": 11.27}, "sites": [["Sr", "4a", 0, 0, 0], ["Sr", "8c", 0.1804, 0.6804, 0.2411], ["Ge", "4b", 0.5, 0, 0.4899], ["O", "4a", 0, 0, 0.2303], ["O", "8c", 0.1406, 0.6406, 0.5869], ["O", "8c", 0.1407, 0.6407, 0.8928]], "relaxed_in": "r²SCAN", "starting_structure": "a calculated one from the Materials Project"}, "ground_state": {"method": "r²SCAN", "program": "our DFT code", "energy_above_hull_meV_per_atom": 24, "magnetic_order": "none"}, "notes_on_the_results": {"notes": ["Charges from +2 to 0 were calculated, in a supercell of 72 atoms whose images lie 9.7 Å apart. There, at one mean-value k-point, away from Γ, VASP relaxed seven defect structures with PBEsol, and then, with r²SCAN, the best at each charge that the defect held. A relaxation stops, often at its first step in the second functional, once it is predicted to gain under 4 meV more in the first or 8 meV in the second, and that gain is counted. One that runs out of steps may have up to 50 meV left. The size correction (after Kumagai and Oba) uses a static permittivity of 18 to 28 by axis. Of two sites it is on the one that is lowest at a charge of +2, by 3.17 eV in PBEsol. Its other charges were started only there, and on another site its levels may differ.", "The band edges are HSE06's, by our DFT code, 4.4 eV apart. Aligned by the mean electrostatic potential, HSE06's valence-band top lies 0.78 eV below r²SCAN's, and its conduction-band bottom 0.20 eV above r²SCAN's, whose gap is 3.47 eV with the supercell's settings. Unless it is said below, a deep level stays put while those edges move, so its depth changes by that edge's shift.", "The defect's levels aren't settled, since at a charge of +1 and 0 the whole cell rearranged. Started from the same rearrangement, the perfect supercell falls by 1.20 eV in PBEsol, so at the search's rough settings the crystal itself isn't stable.", "The study goes on without counting those runs of the defect, so none of the numbers below is settled. That leaves no calculated state at a charge of +1 and 0, though one there may be stable. It may lie far lower, so any formation energy below may be far too high, and any charge beyond those that were calculated is a guess. Started from the distortion around one of the defect's states, the perfect supercell falls by 1.20 eV in PBEsol, and each state's energy may hold a gain of that kind. As the Fermi level rises through the gap, the defect's charge goes from +2 to +1, then 0. (+2/+1) isn't settled: at a charge of +1, a state that holds its electron may be missing. (+1/0) isn't settled: at a charge of +1, a state that holds its electron may be missing. It isn't known whether the defect can turn negative.", "At a charge of +2, its 6 nearest Sr (at first 2.53 to 3.04 Å away) move about 0.2 Å outwards.", "Formation energy, not settled: −0.32 eV with the Fermi level in mid-gap (−4.77 eV at the valence-band top and 4.06 eV or less at the conduction-band bottom), under the conditions of growth that favour the defect most, with a chemical potential, counted from the element at 0 K, of −3.66 eV for O, in equilibrium with elemental Ge, solid SrO from the Materials Project and solid Sr₂GeO₄ from the Materials Project. Under the conditions that favour it least, it costs 2.56 eV more. Where the energy is below zero, the defect would form until it had moved the Fermi level. These energies put the crystal 24 meV per atom above its competing phases of other formulas, which is within the functional's error, so it is taken as level with them, which narrows the chemical potentials' range or fixes them.", "At a charge of +1 and 0 at least one starting structure didn't settle, or rearranged the whole cell, and is left out. It didn't settle on every site, so a lower one may have been missed.", "These further numbers aren't settled. States at a charge of +1 and 0 aren't counted, since the whole cell rearranged. If they are counted, then by r²SCAN's own states, at +2, +1 and 0, (+2/+1) lies 1.60 eV below the conduction-band bottom, and (+1/0) lies 0.43 eV below the conduction-band bottom. A rearranged cell's energy may include the 1.20 eV that the perfect supercell gains too.", "The remaining notes are on the crystal's structure and ground state.", "Another structure of this formula, one from the Materials Project in space group P4/ncc, lies 18 meV per atom below the crystal."]}, "run_times": {"this_property": ["Our DFT code, r²SCAN single point, 2 runs (18 atoms): 11 s (144 k-points) and 14 s (32 k-points) on 4 vCPUs.", "Our DFT code, HSE06 single point with band energies (18 atoms, 3×3×3 k-mesh, bands at 2 k-points): 83 s on 16 vCPUs (Intel Xeon).", "Our DFT code, r²SCAN single point with band energies (18 atoms, 75 k-points, bands at 4 k-points): 9 s on 4 vCPUs (AMD EPYC).", "Our DFT code, r²SCAN DFPT Γ-point phonons, permittivity and Born charges with their ground state (18 atoms, 32 k-points, further k-points of its own for the field's response): 42 s on 16 vCPUs (AMD EPYC).", "pydefect, finite-size charge corrections, 7 runs: 2 to 3 s each on 4 vCPUs (AMD EPYC), summing to 15 s.", "Its runs, timed or not, include those on the perfect crystal, and any on an element, but not those behind its hull of competing phases."]}}